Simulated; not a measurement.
{"step": "SiH2I2* → SiH2I* + I*", "covered_by": "Cl*, 10 in the cell, or 6.3 a nm²", "face": "PtSi(011)", "about": "Part of a network of reactions for the thermal atomic layer deposition of PtSi on itself. The slab was cut from the crystal at rev-vdW-DF2's lattice (a = 5.657, b = 3.626, c = 5.967 Å), and is 8.2 Å thick, with its lowest 50% of atoms held and Si outermost. In rev-vdW-DF2 it had the lowest surface energy of 37 endings of 9 low-index faces that aren't polar, each in its smallest cell, at chemical potentials midway between those of the film's equilibria with its two neighbouring solids. In rev-vdW-DF2's tests of this slab with Cl, CO and an adatom, a finer k-mesh than the energies' moved an energy of adsorption by up to 0.02 eV (1.4%), and more held layers by 0.11 eV (9.7%), where the percentages are of those energies' mean size.", "method": "Plane-wave PAW DFT in our DFT code. rev-vdW-DF2 made the structures and vibrations, from starts that learned potentials proposed, and r²SCAN+rVV10, optB88-vdW and RPBE are single points on those structures. optB88-vdW is close kin to rev-vdW-DF2, so their agreement shows little. RPBE has no dispersion, so it binds large fragments too weakly, to the slab and to each other. A star marks what is adsorbed. Energies are electronic, with no zero-point energy unless they say so. PET-MAD ran with D3 dispersion. The slab is Pt48Si48, with its lowest 48 atoms held, in a cell of 1.58 nm² by 27.5 Å, with a dipole correction. Its k-mesh is 2×2 shifted for structures and 2×2 shifted for energies, which are extrapolated from a Gaussian smearing of 0.2 eV. Each energy had a search for lower electronic states. rev-vdW-DF2's also tested for a magnet, and the other methods have spin only where it found one. In a bond or a structure the slab's atoms are marked (s) and the layer's (l), and z is from the slab's highest atom under the layer alone. Atoms count as bonded within 1.22 times the sum of their covalent radii plus 0.1 Å, and hollows of different stacking aren't told apart. Wavenumbers are with the slab held still, so by the reduced mass the stretch of a bond to one of its atoms is too low, by up to about half where that atom is much the lighter. The layer is held still too, so the stretch of a heavy atom's bond to one of its light atoms can be several times too low. The layer's copies are spectators, and whatever the equation names is added to them. Every structure has that same count, which stay whole on the slab but are arranged anew, and its energy is taken against the layer alone, as its own search arranged it, which needn't be the lowest way. What is added can squeeze the spectators into the rest of a small cell, which can cost more than on a wide face at this coverage. Only a metal atom that is added, bare or in a complex, may bond to spectators, and not if one of its ligands is their like. Any other bond to one counts as another species, and so as another step. Whether such a layer would form, or last at a process's temperature, isn't tested here. Each reactant and product is at its lowest found, in a cell of its own with the whole layer. But SiH2I2* was sought by landing the free molecule, so a lower form may lie behind a barrier. A path may pass through such a form, and the values still count from the given one.", "the_layer_alone_in_rev-vdW-DF2": {"copies_by_their_bonds": {"Cl to 1 Si": 8, "Cl to 1 Pt and 1 Si": 2}}, "search": "The learned potential PET-MAD began 18 scans and 40 guesses with the bonds half made, tried tops in 112 further arrangements of the spectators, and refined the lowest. DFT tried 2 of its lowest paths, and a lower one may exist. Moves between sites, of the spectators too, are taken to be faster than the step.", "known_errors": ["Against 15 barriers of small molecules on Ru, Rh, Ir and NiAl, derived from measurements (three are those of functionals that match molecular beams, one of them RPBE), the mean absolute error was 0.41 eV (46% of the mean size) in rev-vdW-DF2, 0.50 (55%) in r²SCAN+rVV10, 0.35 (39%) in optB88-vdW and 0.16 (18%) in RPBE. On average rev-vdW-DF2 put the 7 from the gas 0.56 eV (77%) too low, the 5 splittings on the surface 0.29 eV (31%) too low and the 3 recombinations 0.28 eV (22%) too high. In rev-vdW-DF2, 29 differences between them of over 0.2 eV (0.87 on average) were 58% off, and 86% had the right sign. So rev-vdW-DF2 missed our pass mark (0.2 eV and 25%, with differences under 50% off and 85% right in sign). RPBE met it. Trends between faces are barely tested. No measured case had a halogen, a precursor or a large ligand, or was on Mo or a silicide.", "That check is of clean faces. Among spectators only two values were checked, water's binding among O on Ru and CO's barrier to burning among O on Rh (with 0.44 of a layer, against the measured 0.5), and the mean absolute error was 0.18 eV (20% of the mean size) in rev-vdW-DF2, 0.33 (37%) in r²SCAN+rVV10, 0.18 (21%) in optB88-vdW and 0.27 (30%) in RPBE. These are too few for a pass.", "A lower arrangement may exist. A fragment that is no step's reactant has seldom had such a start.", "Of 161 random states and tops on covered faces, a search twice as long from another seed found one lower by over 0.1 eV for 29 (18%), by 1.12 eV at most, and only a higher one for 25. It found one for 1 of the 2 that had none.", "In 14 random cases with no spin in the narrower cells, VASP's r²SCAN+rVV10 gave the saddles' heights over their two ends within 0.008 eV of this program's on average (1.0% of their mean size), and 0.04 eV at worst."], "outcome": "The top is a saddle that was converged on DFT's forces, with a negative curvature along its mode. DFT relaxations from its two sides gave the structures before and after it. Those could stop at 0.05 eV/Å, so either may be a shelf and no true minimum.", "top_above_the_reactants_eV": {"covered": {"rev-vdW-DF2": 1.41, "r²SCAN+rVV10": 1.47, "optB88-vdW": 1.69, "RPBE": 2.82, "range": "1.41 eV, 76% of their mean size (0.28 eV without RPBE)"}, "clean": {"rev-vdW-DF2": 0.1, "r²SCAN+rVV10": 0.08, "optB88-vdW": 0.15, "RPBE": 0.14}}, "top_above_the_free_molecule_eV": {"covered": {"rev-vdW-DF2": 1.09, "r²SCAN+rVV10": 1.13, "optB88-vdW": 1.22, "RPBE": 3.04, "range": "1.95 eV, 120% of their mean size (0.13 eV without RPBE)", "signs": "agree"}, "clean": {"rev-vdW-DF2": -0.48, "r²SCAN+rVV10": -0.56, "optB88-vdW": -0.52, "RPBE": 0.42}}, "top_above_the_products_eV": {"covered": {"rev-vdW-DF2": 1.13, "r²SCAN+rVV10": 1.12, "optB88-vdW": 1.38, "RPBE": 1.05, "range": "0.33 eV, 28% of their mean size (0.26 eV without RPBE)"}, "clean": {"rev-vdW-DF2": 1.57, "r²SCAN+rVV10": 1.81, "optB88-vdW": 1.58, "RPBE": 1.7}}, "reaction_energy_eV": {"covered": {"rev-vdW-DF2": 0.28, "r²SCAN+rVV10": 0.35, "optB88-vdW": 0.31, "RPBE": 1.77, "range": "1.49 eV, 220% of their mean size (0.07 eV without RPBE)", "signs": "agree"}, "clean": {"rev-vdW-DF2": -1.48, "r²SCAN+rVV10": -1.73, "optB88-vdW": -1.43, "RPBE": -1.57}}, "rise_of_the_top_from_the_clean_face_eV": {"rev-vdW-DF2": 1.58, "r²SCAN+rVV10": 1.69, "optB88-vdW": 1.73, "RPBE": 2.62, "range": "1.04 eV, 55% of their mean size (0.15 eV without RPBE)", "signs": "agree"}, "rates": {"about": "By transition-state theory, at kT/h over the highest in free energy of the top and the two sides, with no tunnelling, diffusion or count of equivalent paths. Where two fragments meet, a constant is per site, and is to be multiplied by both coverages. The adsorbate's atoms vibrate harmonically on a rigid slab, with imaginary modes and those under 50 cm⁻¹ raised to that, which understates the entropy of what is loosely bound. They leave out the layer's own vibrations and the entropy of its arrangements.", "°C": [200, 300, 400], "forward": {"rev-vdW-DF2_zero_point_change_to_the_top_eV": -0.03, "rev-vdW-DF2_prefactor_over_the_top_at_300_°C_per_s": "3.9e+11", "log10_rate_constant_per_s": {"rev-vdW-DF2": [-3.1, -0.6, 1.2], "r²SCAN+rVV10": [-3.8, -1.1, 0.8], "optB88-vdW": [-6.1, -3.0, -0.9], "RPBE": [-18.1, -12.9, -9.3], "range": [15.0, 12.3, 10.5], "range_without_RPBE": [3.0, 2.4, 2.1]}}, "backward": {"rev-vdW-DF2_zero_point_change_to_the_top_eV": -0.04, "rev-vdW-DF2_prefactor_over_the_top_at_300_°C_per_s": "2.9e+12", "log10_rate_constant_per_s": {"rev-vdW-DF2": [0.8, 2.8, 4.3], "r²SCAN+rVV10": [0.9, 2.9, 4.4], "optB88-vdW": [-1.9, 0.6, 2.4], "RPBE": [1.6, 3.5, 4.9], "range": [3.5, 2.9, 2.5], "range_without_RPBE": [2.8, 2.3, 2.0]}}, "from_the_gas": {"about": "Of an ideal gas that is trapped at every collision, and then either leaves or takes this step, on 15 sites a nm². It assumes a free way to where the path begins, which may be a ready hole in the layer, so the real chance may be orders of magnitude lower.", "collisions_per_site_and_s_at_10_Pa": [4800.0, 4400.0, 4000.0], "log10_chance_per_collision_if_the_way_in_is_free": {"rev-vdW-DF2": [-17.3, -15.1, -13.5], "r²SCAN+rVV10": [-17.7, -15.4, -13.8], "optB88-vdW": [-18.6, -16.2, -14.5], "RPBE": [-38.0, -32.2, -28.1], "range": [20.7, 17.1, 14.6], "range_without_RPBE": [1.3, 1.1, 1.0]}}}, "in_rev-vdW-DF2": {"apart": {"SiH2I2*": "it lies clear of the slab", "I*": "I to 2 Pt and 1 Si", "SiH2I*": "Si to 1 Pt"}, "along_the_path": {"before": {"eV_against_the_top_on_the_structures_mesh": -1.08, "parting_I1–Si2_Å": 2.46, "bonded": "it lies clear of the slab"}, "top": {"eV_against_the_top_on_the_structures_mesh": 0.0, "parting_I1–Si2_Å": 2.64, "bonded": "I to 1 Pt; Si to 2 Pt; H to 1 Pt"}, "after": {"eV_against_the_top_on_the_structures_mesh": -0.34, "parting_I1–Si2_Å": 3.73, "bonded": "I to 2 Pt; Si to 2 Pt; H to 1 Pt"}}, "at_the_top": {"bonds_to_the_slab_Å": {"I1–Pt(s)": [2.83], "Si2–Pt(s)": [2.64, 2.73], "H3–Pt(s)": [1.74]}, "own_bonds_Å": {"I1–Si2": 2.64, "Si2–H3": 1.65, "Si2–H4": 1.49, "Si2–I5": 2.56}, "bader_charge_e": 0.35, "bader_charges_e": {"I1": -0.08, "Si2": 1.75, "H3": -0.39, "H4": -0.58, "I5": -0.36}, "work_function_eV": {"the_layer_alone": 5.53, "with_it": 5.56}, "wavenumbers_cm-1": "32i 33 41 69 86 113 172 222 257 423 649 823 1290 1436 2095", "to_the_nearest_spectators_Å": ["H4–Cl(l) 2.54", "Si2–Cl(l) 3.48", "I1–Cl(l) 3.58"], "structure_Å": "I1 0.00 0.00 1.50; Si2 -0.99 -2.40 1.07; H3 0.19 -3.50 0.71; H4 -2.19 -3.29 1.10; I5 -0.52 -2.98 3.52; Pt(s) -0.32 1.08 -1.09; Pt(s) -1.90 -1.41 -1.30; Pt(s) 0.32 -3.34 -1.02; Cl(l) -3.37 -5.54 1.12; Cl(l) -4.41 -2.21 1.71; Cl(l) 2.71 -2.33 1.69"}}, "notes": ["SiH2I2* is bound differently on the clean face (I to 1 Si), so the two faces' values are of unlike states.", "The two faces' tops are bound in unlike ways, so their difference includes a change of path.", "In RPBE the reactant lies above the free molecule at this structure, so barriers and rates from that state mean little there."], "notes_on_the_results": {"doubts": ["SiH2I2*, with the layer, moves an atom of the slab by about 0.78 Å, so it doesn't simply lie on the face as that was cut.", "I*, with the layer, moves an atom of the slab by about 0.78 Å, so it doesn't simply lie on the face as that was cut."]}, "run_times": ["a search for a fragment's layers with the learned potential PET-MAD (120 atoms): 2,849 s on 16 vCPUs (AMD EPYC).", "anneals by molecular dynamics, and relaxations with a learned potential, and not DFT (106 atoms): 111 s on one shared H100.", "relaxations with a learned potential, and not DFT (106 atoms): 1 s on one shared H100.", "rev-vdW-DF2 relaxation of a slab in our DFT code, 5 runs (106 atoms): 118 to 160 s each on 16 vCPUs (AMD EPYC).", "rev-vdW-DF2 single point on a slab in our DFT code, with a search for lower electronic states, 4 runs (106 to 111 atoms): 56 to 606 s each on 16 vCPUs (AMD EPYC, Intel Xeon).", "a search for a fragment's poses with the learned potential PET-MAD (101 atoms): 768 s on 16 vCPUs (AMD EPYC).", "a search for a step's saddles with the learned potential PET-MAD, 2 runs (101 to 111 atoms): 1,919 to 2,156 s each on 16 vCPUs (AMD EPYC).", "a search for a fragment's poses among spectators with the learned potential PET-MAD (111 atoms): 517 s on 16 vCPUs (AMD EPYC).", "rev-vdW-DF2 search for a saddle and its ends in our DFT code, with the learned potential PET-MAD choosing the steps (111 atoms): 5,890 s on 16 vCPUs (AMD EPYC).", "r²SCAN+rVV10 single point on a slab in our DFT code, with a search for lower electronic states, 2 runs (106 to 111 atoms): 225 to 271 s each on 16 vCPUs (AMD EPYC).", "optB88-vdW single point on a slab in our DFT code, with a search for lower electronic states, 2 runs (106 to 111 atoms): 74 to 95 s each on 16 vCPUs (AMD EPYC).", "RPBE single point on a slab in our DFT code, with a search for lower electronic states, 2 runs (106 to 111 atoms): 40 to 61 s each on 16 vCPUs (AMD EPYC).", "rev-vdW-DF2 force constants of an adsorbate by finite differences in our DFT code (111 atoms): 861 s on 16 vCPUs (AMD EPYC)."]}